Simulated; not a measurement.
{"material": "amorphous Y₀.₆Si₀.₄O₁.₇ on SiGe", "family": "amorphous insulators on silicon, germanium and other cubic channels", "design": {"channel": "SiGe", "host": "Y", "guest": "Si", "share": 0.4, "nitrogen": 0}, "what": "one cell of amorphous Y₀.₆Si₀.₄O₁.₇", "formula": "Y24O68Si16", "method": "Quenched from the melt with the learned potential PET-MAD, which also gave the vibrations, and relaxed with its cell in r²SCAN (our DFT code). The gap with vibrations is from one snapshot, so its difference from the gap at rest is noisy. A gap is at Γ. It passes over one filled level for every 20 anions, and up to as many empty ones that are spread over fewer than ten atoms. The optical permittivity is from r²SCAN in VASP.", "check_against_measurements": {"summary": "This method failed its check, against internal photoemission from one group on 12 channels and photoemission from seven groups on silicon. Between channels, a change in the insulator's conduction edge over the channel's valence edge was 0.68 eV off (root mean square), where 0.5 was allowed and predicting no change gives 0.70. A change of insulator was 0.69 eV off for electrons, against 0.64, and 0.87 for holes, against 0.92. Without silica, both were about twice as far off as predicting no change. Against internal photoemission, the conduction edges of insulators other than silica lay 0.5 eV too low on silicon, on average, and 0.5 eV too high on germanium. Barriers for holes were 0.7 eV too high on average, and Al₂O₃'s and HfO₂'s on silicon 0.9 to 2.3 eV too high. Nine of the alloy channels weren't compared, SiGe among them. The channel's gap, which the barrier for electrons subtracts, is unchecked, as are the density, the permittivity and the bonds.", "properties": {}}, "caveats": ["By our own rule, a cell is partly crystallised if its cations' strongest Bragg peak is over half a perfect crystal's. Glassy ones have 0.15 to 0.4 of it, and some lie between.", "The hybrid's gaps of these glasses can miss those of real films by about 2 eV either way. Silica's is 9.9 eV against a measured 8.9 (Afanas'ev and Stesmans, 2000)."], "quench_ps": 14.1, "partly_crystallised": false, "density_g_cm3": 4.145, "optical_permittivity_zz": 3.163, "gap_ev": {"r2scan": 4.616, "hse06": 5.702, "dielectric_dependent_pbe0": 7.075, "dielectric_dependent_pbe0_with_vibrations": 6.759}, "cations": {"Si": {"anions_around": 4.0, "median_bond_angstrom": 1.63}, "Y": {"anions_around": 7.125, "median_bond_angstrom": 2.346}}, "largest_force_left_ev_angstrom": 0.038, "structure_from_learned_potential": {"lattice_angstrom": [[11.405, 0.0, 0.0], [0.0, 11.405, 0.0], [0.0, 0.0, 11.405]], "sites_fractional": [["Si", 0.8295, 0.277, 0.1592], ["O", 0.443, 0.8926, 0.7978], ["O", 0.2136, 0.2677, 0.0343], ["Si", 0.6675, 0.0541, 0.8871], ["Y", 0.0727, 0.1636, 0.181], ["O", 0.258, 0.1064, 0.2188], ["O", 0.9501, 0.2906, 0.0828], ["Y", 0.5587, 0.3905, 0.0763], ["O", 0.3881, 0.8041, 0.3547], ["O", 0.0468, 0.72, 0.9493], ["O", 0.7641, 0.6009, 0.3162], ["O", 0.8184, 0.2698, 0.6955], ["O", 0.6549, 0.5514, 0.0294], ["O", 0.2015, 0.1225, 0.4514], ["Y", 0.8514, 0.0177, 0.3982], ["Si", 0.079, 0.1566, 0.5149], ["Y", 0.3938, 0.5262, 0.3294], ["O", 0.1746, 0.5182, 0.8302], ["Si", 0.1976, 0.8194, 0.6392], ["Y", 0.3156, 0.2425, 0.3475], ["O", 0.0009, 0.4598, 0.404], ["Si", 0.3203, 0.8832, 0.8688], ["Y", 0.4423, 0.2855, 0.8191], ["Y", 0.3876, 0.0042, 0.6173], ["O", 0.8359, 0.6968, 0.7401], ["O", 0.9485, 0.6317, 0.1377], ["O", 0.0207, 0.486, 0.6597], ["Y", 0.911, 0.3753, 0.5597], ["O", 0.1355, 0.3145, 0.2814], ["O", 0.9841, 0.9757, 0.8015], ["O", 0.8166, 0.7138, 0.9669], ["O", 0.1863, 0.4865, 0.0669], ["Y", 0.1613, 0.1006, 0.8082], ["Si", 0.4226, 0.7825, 0.2163], ["O", 0.5528, 0.6321, 0.7767], ["Y", 0.0648, 0.3869, 0.945], ["O", 0.6364, 0.3777, 0.8243], ["O", 0.3325, 0.1556, 0.7272], ["O", 0.1224, 0.8073, 0.2401], ["Y", 0.5533, 0.5193, 0.618], ["Si", 0.9371, 0.6441, 0.9977], ["O", 0.9003, 0.8397, 0.2953], ["Si", 0.9795, 0.9527, 0.6618], ["Y", 0.874, 0.9096, 0.9529], ["Y", 0.729, 0.5562, 0.8573], ["Y", 0.9639, 0.6445, 0.3387], ["O", 0.1211, 0.2791, 0.8053], ["Si", 0.713, 0.4684, 0.3112], ["O", 0.6509, 0.9699, 0.3495], ["O", 0.1561, 0.5669, 0.2878], ["Y", 0.1934, 0.4044, 0.6681], ["Y", 0.7224, 0.7034, 0.1412], ["Si", 0.598, 0.3002, 0.4746], ["O", 0.5831, 0.4674, 0.2558], ["Y", 0.6079, 0.8154, 0.7261], ["O", 0.2288, 0.6882, 0.6769], ["O", 0.9505, 0.1684, 0.4561], ["O", 0.0472, 0.0071, 0.3133], ["O", 0.2334, 0.9085, 0.7491], ["O", 0.0745, 0.0581, 0.6232], ["O", 0.3704, 0.8976, 0.155], ["O", 0.3661, 0.3779, 0.1879], ["O", 0.09, 0.2848, 0.5691], ["O", 0.383, 0.4429, 0.9651], ["O", 0.699, 0.3996, 0.4421], ["O", 0.8132, 0.3891, 0.2476], ["O", 0.8489, 0.1497, 0.2285], ["O", 0.6398, 0.1718, 0.432], ["O", 0.0032, 0.9598, 0.0979], ["O", 0.3901, 0.446, 0.7085], ["Y", 0.2519, 0.9489, 0.3377], ["O", 0.6805, 0.7103, 0.5711], ["O", 0.7119, 0.936, 0.8218], ["Y", 0.6895, 0.057, 0.135], ["Y", 0.351, 0.5917, 0.8365], ["O", 0.4712, 0.3392, 0.4314], ["O", 0.2549, 0.8854, 0.5301], ["O", 0.4609, 0.2393, 0.9959], ["O", 0.5657, 0.0299, 0.9833], ["O", 0.8696, 0.9536, 0.5769], ["O", 0.5226, 0.1215, 0.2318], ["O", 0.2981, 0.7586, 0.9318], ["O", 0.5354, 0.8994, 0.575], ["O", 0.7844, 0.0861, 0.9619], ["O", 0.2778, 0.9999, 0.9391], ["O", 0.4279, 0.0667, 0.4284], ["Si", 0.0117, 0.8981, 0.2258], ["Y", 0.3922, 0.0816, 0.0753], ["O", 0.5626, 0.7608, 0.2247], ["O", 0.6247, 0.1561, 0.79], ["O", 0.7547, 0.8868, 0.1034], ["O", 0.3634, 0.6584, 0.1761], ["Si", 0.8024, 0.6464, 0.6101], ["O", 0.7042, 0.2659, 0.0954], ["Si", 0.5545, 0.0751, 0.3624], ["Si", 0.2899, 0.3867, 0.0655], ["Y", 0.5704, 0.7828, 0.4283], ["Si", 0.1309, 0.4399, 0.3513], ["O", 0.9261, 0.5257, 0.9172], ["O", 0.0534, 0.8262, 0.6403], ["O", 0.9069, 0.6569, 0.5191], ["O", 0.596, 0.3035, 0.6199], ["Si", 0.6877, 0.2766, 0.7356], ["O", 0.249, 0.4245, 0.4362], ["O", 0.7578, 0.5116, 0.6431], ["Y", 0.0401, 0.6421, 0.7533], ["Y", 0.1824, 0.6751, 0.1065], ["O", 0.4901, 0.6067, 0.4669]]}, "structure_after_r2scan": {"lattice_angstrom": [[11.128, -0.076, 0.121], [-0.076, 11.274, 0.382], [0.121, 0.382, 11.736]], "sites_fractional": [["Si", 0.8294, 0.2809, 0.158], ["O", 0.4572, 0.8973, 0.7838], ["O", 0.2073, 0.2804, 0.0531], ["Si", 0.6607, 0.045, 0.8946], ["Y", 0.0727, 0.1719, 0.1852], ["O", 0.2591, 0.1075, 0.2218], ["O", 0.952, 0.2957, 0.08], ["Y", 0.551, 0.3815, 0.0817], ["O", 0.3829, 0.7942, 0.3563], ["O", 0.0475, 0.7274, 0.949], ["O", 0.7635, 0.6009, 0.3144], ["O", 0.815, 0.2588, 0.7087], ["O", 0.6452, 0.5448, 0.0215], ["O", 0.1976, 0.1326, 0.4492], ["Y", 0.8463, 0.025, 0.4074], ["Si", 0.0774, 0.159, 0.5198], ["Y", 0.4009, 0.5256, 0.3338], ["O", 0.1782, 0.5199, 0.8287], ["Si", 0.1984, 0.8217, 0.6427], ["Y", 0.3175, 0.2421, 0.3404], ["O", 0.9959, 0.4567, 0.4148], ["Si", 0.3325, 0.8912, 0.8583], ["Y", 0.412, 0.2827, 0.8237], ["Y", 0.4009, 0.0021, 0.608], ["O", 0.8335, 0.6915, 0.7306], ["O", 0.9361, 0.6372, 0.1347], ["O", 0.0192, 0.4778, 0.674], ["Y", 0.9083, 0.37, 0.5726], ["O", 0.1309, 0.3187, 0.286], ["O", 0.9794, 0.977, 0.7969], ["O", 0.8121, 0.7124, 0.9581], ["O", 0.1781, 0.5016, 0.0632], ["Y", 0.1659, 0.1066, 0.7744], ["Si", 0.4169, 0.7811, 0.2212], ["O", 0.5611, 0.6359, 0.7699], ["Y", 0.0769, 0.3855, 0.9388], ["O", 0.6253, 0.377, 0.8096], ["O", 0.3435, 0.1515, 0.7015], ["O", 0.1068, 0.8063, 0.2473], ["Y", 0.5608, 0.5189, 0.6223], ["Si", 0.9346, 0.6449, 0.9973], ["O", 0.8851, 0.8508, 0.3065], ["Si", 0.97, 0.9448, 0.6656], ["Y", 0.8802, 0.9109, 0.9584], ["Y", 0.7259, 0.5507, 0.8566], ["Y", 0.961, 0.6504, 0.3358], ["O", 0.1921, 0.2845, 0.8204], ["Si", 0.716, 0.4654, 0.3092], ["O", 0.6523, 0.973, 0.3402], ["O", 0.1448, 0.5692, 0.2816], ["Y", 0.2011, 0.4163, 0.659], ["Y", 0.7123, 0.6916, 0.1324], ["Si", 0.598, 0.2938, 0.4764], ["O", 0.5853, 0.468, 0.2525], ["Y", 0.6348, 0.8203, 0.7116], ["O", 0.2342, 0.6885, 0.6798], ["O", 0.9468, 0.1804, 0.4659], ["O", 0.0439, 0.0103, 0.32], ["O", 0.2394, 0.9101, 0.7436], ["O", 0.0717, 0.0406, 0.61], ["O", 0.3529, 0.8938, 0.1595], ["O", 0.3627, 0.387, 0.1904], ["O", 0.0935, 0.2635, 0.6066], ["O", 0.3815, 0.4507, 0.9718], ["O", 0.7048, 0.3919, 0.4377], ["O", 0.8146, 0.3928, 0.2385], ["O", 0.8482, 0.1529, 0.2343], ["O", 0.6373, 0.1649, 0.434], ["O", 0.9996, 0.9736, 0.1082], ["O", 0.391, 0.4526, 0.7109], ["Y", 0.2483, 0.947, 0.3426], ["O", 0.6876, 0.7051, 0.5615], ["O", 0.7102, 0.9289, 0.8359], ["Y", 0.6947, 0.049, 0.1358], ["Y", 0.3576, 0.5988, 0.8364], ["O", 0.4699, 0.3317, 0.4298], ["O", 0.2562, 0.8877, 0.5306], ["O", 0.4576, 0.238, 0.9942], ["O", 0.5606, 0.0178, 0.9962], ["O", 0.8534, 0.945, 0.5889], ["O", 0.5263, 0.1324, 0.2267], ["O", 0.3083, 0.7649, 0.9286], ["O", 0.551, 0.8985, 0.5622], ["O", 0.7812, 0.0845, 0.9608], ["O", 0.2896, 0.0105, 0.9194], ["O", 0.4233, 0.0589, 0.4157], ["Si", 0.0016, 0.9069, 0.2349], ["Y", 0.3845, 0.0782, 0.0736], ["O", 0.5609, 0.7657, 0.2253], ["O", 0.6113, 0.1474, 0.7979], ["O", 0.7578, 0.8763, 0.1028], ["O", 0.3612, 0.6569, 0.1808], ["Si", 0.8117, 0.6433, 0.603], ["O", 0.7064, 0.2652, 0.0925], ["Si", 0.5548, 0.0779, 0.3543], ["Si", 0.2834, 0.4023, 0.0739], ["Y", 0.5758, 0.7803, 0.4225], ["Si", 0.1247, 0.4408, 0.3523], ["O", 0.9306, 0.5271, 0.9216], ["O", 0.0503, 0.8206, 0.6529], ["O", 0.922, 0.6623, 0.5163], ["O", 0.5974, 0.2947, 0.6161], ["Si", 0.6775, 0.2686, 0.7381], ["O", 0.2434, 0.426, 0.4365], ["O", 0.7668, 0.5047, 0.6359], ["Y", 0.0392, 0.6378, 0.7608], ["Y", 0.1798, 0.6877, 0.1085], ["O", 0.4984, 0.5977, 0.4653]]}, "run_times": ["r²SCAN and HSE06 on the channel's crystal in our DFT code (8 atoms): 40 s on 16 vCPUs (AMD EPYC).", "melt, quench and vibrations of the glass with PET-MAD, 6 runs (108 atoms): 786 to 2,354 s each on 4 vCPUs (AMD EPYC, Intel Xeon).", "r²SCAN relaxation of the glass in our DFT code, 6 runs (108 atoms): 112 to 362 s each on 16 vCPUs (AMD EPYC, Intel Xeon).", "levels of the glass in our DFT code, once with HSE06 and twice with dielectric-dependent PBE0, 6 runs (108 atoms): 221 to 355 s each on 16 vCPUs (AMD EPYC, Intel Xeon).", "melt and quench of the insulator on the channel with PET-MAD, 10 runs (231 atoms): 892 to 1,309 s each on 16 vCPUs (AMD EPYC).", "r²SCAN relaxation of the stack in our DFT code, 10 runs (231 atoms): 173 to 556 s each on 16 vCPUs (AMD EPYC, Intel Xeon)."]}